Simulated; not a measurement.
{"film": "amorphous In–Y oxide (In:Y = 5:1)", "defect": "an oxygen vacancy", "series": "Oxygen vacancies in amorphous In–Y oxide (In:Y = 5:1), from site to site", "method": "Plane-wave PAW DFT in our DFT code, at the one k-point (¼, ¼, ¼) and at the film's own fixed lattice. r²SCAN found the structures, with the middle of a smooth cutoff at 330 eV in the searches and then at 540 eV. HSE06, DD-PBE0 and HISS are single points at those structures, at 510 eV. DD-PBE0 has 1/ε∞ = 0.248 of exact exchange, by the film's calculated ε∞, and HISS is a double range-separated hybrid. An even number of electrons was relaxed without spin, and then tested for a lower magnetic state in r²SCAN, but in the hybrids only at saddles with a narrow gap. \"HSE06, relaxed\" is no single point, but has each structure converged again in HSE06. At each charge DFT relaxed starting structures about the site, and for a full shell that stayed there a learned potential proposed more. The lowest form at the site was taken, which needn't be the lowest in the cell. Where hops were searched, it then settled, step by step, into any lower minimum that it reaches with its electrons kept, either over less than 0.2 eV or, if that minimum is no hop away, by a way no higher than its lowest hop. Values are for the settled form unless they say otherwise. A vacancy lies at that O site of the perfect film which is left over when all O are matched to those by the least movement, so it can move while trapped electrons stay on some of the same metals. An ionised one often settles at another site, and its main level then includes that move. Annealing, which wasn't done, would let an ionised one find lower sites and the glass close up further about it, and so raise its levels. Where no other start held two electrons, some moved metals or an O by 1 to 3 Å to make room for them, and how fast such a form arises is unknown. A formation energy has the Fermi level at the conduction edge, counts O from ½O₂ and H from ½H₂ at rest, and has Kumagai and Oba's correction for a charge's images. A level (q/q′) is the Fermi level at which those charges tie. Levels are counted from the same method's conduction edge in the perfect cell, with its atoms at rest, so a negative one is in the gap and a positive one in the band. That edge is at Γ, from a 2×2×2 mesh. Electrons that spread over more than a quarter of the atoms are the band's, and give no value. Atoms' shares and charges, lengths and harmonic wavenumbers are r²SCAN's. A free energy adds the ideal gas and three modes for each atom that comes or goes, and no other change in the film's vibrations or edges. To see whether the glass itself had relaxed, each full shell's form was undone, with any missing O put back in the best of up to 25 holes. A form one hop away wasn't, and may include such a gain. It's the end of one of the lowest few hops, and others may end lower. A metal counts as bonded to O and to H within 2.65 and 2.45 Å for In and 2.95 and 2.7 Å for Y. A bond to O is broken or made if it passes that by 0.15 Å on both sides. Coordinates are in Å from the O, the vacant site, the H or the middle of two H.", "film's_making": "The film is modelled by 6 cubic and periodic cells of 150 atoms, with no surface and no hydrogen of their own. They're fully oxidised (In at +3, Y at +3), so no cation dopes them, and they have no carriers. A learned potential cooled each from a melt, at 30 K/ps from 1,900 to 700 K, at no pressure. Its cations began mixed at random, and cells so small can't show whether they would separate. 2 more of this film's cells were dropped for beginning to crystallise. r²SCAN relaxed the cells to zero pressure, though a cube keeps a shear stress, mostly of 1 to 2 GPa, and aged them: it put a vacancy (neutral, and +2) or a proton at each O, or a hydride beside each metal atom, relaxed, undid that and relaxed again, and kept forms that were over 0.04 eV lower with no O–O or metal–metal bond. A wider search can still find lower ones. A sputtered or ALD film isn't made so, and its structure may differ.", "known_errors": "A random sample of defects was repeated, across some tens of amorphous oxides of In or Sn with various other cations. At the same structures, 34 r²SCAN levels differed in VASP by 0.03 eV, and 70 formation energies by 0.05 (root mean squares; 2 and 4% of the gap). From each method's conduction edge, 136 levels lay on average 0.53 eV higher in r²SCAN than in the RPA with G₀W₀'s edge, and 0.38 higher in HSE06 (20 and 14% of G₀W₀'s gap). DD-PBE0's and HISS's differed from the RPA's by 2 and 4% of it (root mean squares), though their gaps are 19 and 23% wider. None of those was a one-electron level, or that of a hydroxyl's own search. The following tests are of the same methods in amorphous In–Ga–Zn oxides, and not in this film. At 34 sites r²SCAN's search was repeated with twice the effort and another seed. Of their 60 forms, 49 kept their energy within 0.05 eV. Seven came out lower, by up to 0.4 eV (about 30% of r²SCAN's gap), and four higher, by up to 0.75. Forms in five compositions were relaxed again in cells eight times as large, in r²SCAN at the lower cutoff and with no new search. Some bare vacancies then gave their electrons to the band, and fell by 0.4 to 1.5 eV (30% of r²SCAN's gap or more), so the small cell can hold forms that a film wouldn't. They were all three neutral ones whose filled level lay within 0.3 eV of the conduction edge, three of 13 from there to 0.7, and seven of nine at +1 within 0.6, but none of 13 deeper forms. With electrons kept at the defect, 39 levels moved by 0.05 eV (root mean square; 4% of that gap), and 81 formation energies by 0.06, but 20 others, in which more than five atoms move over 0.5 Å, by 0.18 (15%). Where the ionised vacancy barely stays at its site, how far it settles depends on the search. ", "lab_check": "Nothing that this method gives for defects in this film has been checked against measurements. Against six measured amorphous oxides with Sn or Mg, HSE06's gaps were on average 31% too narrow, and HISS's and DD-PBE0's 12 and 15% off (root mean squares). What follows is of the same method in oxides of In, Ga and Zn alone. We found no measured thermodynamic level or formation energy of this defect in an amorphous film, so those and their trends with composition are unchecked. In crystalline ZnO, each method makes the vacancy deep, with no stable +1 charge, as is observed. Its filled level's depth there was 32% (1.0 eV) less than its absorption peak's energy in HSE06, which misses our bar of 0.8 eV, and 9 to 11% less in DD-PBE0 and HISS. With no bar set, 53 neutral vacancies' filled levels in amorphous InGaZnO₄ were compared with the mean optical depths of states in two sorts of transistor, which were put down to vacancies only by comparison with DFT. On average HSE06's were 17 and 31% too shallow, DD-PBE0's 36 and 13% too deep, and HISS's within 15%. HSE06's gap of amorphous InGaZnO₄ is 21% under measured ones, and DD-PBE0's and HISS's are 8 to 9% over.", "cell": {"atoms": "In50 Y10 O90", "side_Å": 12.64, "film's_density_g/cm³": 6.63}, "site": "cell 2, site 68 (In2Y2), an O that was chosen at random, apart from its cell's others", "that_O_in_the_perfect_film": {"its_metals_(and_how_many_O_each_has)": "In at 2.23 Å (6 O), In at 2.29 Å (6 O), Y at 2.31 Å (6 O), Y at 2.40 Å (7 O)", "Bader_charge_e": -1.38, "electron's_potential_energy_over_the_mean_at_O_eV": 0.67, "atoms_within_3.5_Å_xyz": "O 0.00 0.00 0.00; In 1.06 -1.84 -0.69; In -0.66 -0.86 2.02; Y 0.66 2.01 0.92; Y -0.49 0.84 -2.19; O 1.48 -0.47 -2.31; O -2.16 -1.60 0.73; O 0.99 -2.18 1.49; O 0.97 0.46 2.75; O 0.44 2.66 -1.24; O -2.42 0.05 -1.74; O 2.76 1.55 0.21; O -1.93 0.73 2.53; Y -3.15 0.59 0.62; O -2.14 2.49 0.06; O -0.51 -2.92 -1.73; In -2.43 -2.04 -1.34"}, "cell's_gap_eV": {"r²SCAN": 1.57, "HSE06": 2.49, "DD-PBE0": 3.17, "HISS": 3.36, "HSE06, relaxed": 2.57}, "calculated_static_permittivity_in_the_correction": 16.1, "charges": [{"charge": "+2", "starting_structures": "28, of which 1 went to another place or bonding", "film's_change": {"furthest_move": "O by 1.19 Å", "move_over_0.5_Å": "9 O and 1 In", "bonds_broken": "11 In–O and 2 Y–O", "bonds_made": "8 In–O and 1 Y–O"}, "atoms_within_3.5_Å_xyz": "O 0.88 -1.96 1.26; In -0.85 -0.84 2.21; Y 0.96 2.11 1.00; O -2.06 -1.37 0.56; In 0.86 -2.28 -0.79; O 1.39 -0.71 -2.04; O 0.53 2.31 -1.17; O 2.50 0.49 0.71; Y -0.39 0.86 -2.65; O 0.71 0.53 2.76; O -2.32 -0.05 -2.18; O -2.23 2.52 0.10; O -2.08 0.84 2.58; In 3.16 0.24 -1.29; Y -3.33 0.69 0.72; In -2.43 -1.99 -1.52", "formation_energy_eV": {"r²SCAN": 3.2, "HSE06": 3.21, "DD-PBE0": 3.84, "HISS": 4.21, "HSE06, relaxed": 3.25}, "of_which_the_images'_correction_in_r²SCAN_eV": 0.34, "a_lower_form_one_hop_away": {"hop": "the vacancy moves", "barrier_in_r²SCAN_eV": 0.79, "formation_energy_eV": {"r²SCAN": 2.11, "HSE06": 2.25, "DD-PBE0": 2.87, "HISS": 3.35, "HSE06, relaxed": 2.3}}}, {"charge": "+1", "starting_structures": "1, of which 1 gave electrons to the conduction band", "no_form": "r²SCAN found none here, and the hybrids weren't tried."}, {"charge": "0", "starting_structures": "53, of which 45 gave electrons to the conduction band and 8 went to another place or bonding", "no_form": "r²SCAN found none here, and the hybrids weren't tried."}], "level_(+2/0)_from_the_conduction_edge_eV": "None was found: in r²SCAN no starting structure held further electrons at the defect while that stayed at its site, so there it's a shallow donor.", "notes": ["At charge +2, the film doesn't go back once the defect is undone, but in r²SCAN stays 0.21 eV over where it began."], "note_on_the_runs": "A run of rough relaxations has up to four, with the time of all and the steps of the longest.", "run_times": ["rough r²SCAN relaxations of a search, in our DFT code, 33 runs (149 to 150 atoms): 64 to 1,760 s each on 4 vCPUs (AMD EPYC, Intel Xeon).", "relaxations with a learned potential, and not DFT (149 atoms): 6 s on one shared H100.", "r²SCAN relaxation and single point, in our DFT code, 3 runs (149 to 150 atoms): 192 to 897 s each on 8 vCPUs (AMD EPYC, Intel Xeon).", "single points in HSE06, DD-PBE0, HISS, with the search for lower states, in our DFT code, 2 runs (149 to 150 atoms): 765 to 920 s each on 16 vCPUs (AMD EPYC).", "HSE06 relaxation and single point, in our DFT code, 2 runs (149 to 150 atoms): 324 to 506 s each on 16 vCPUs (AMD EPYC).", "the molecule O₂ in each method, in our DFT code (2 atoms): 44 s on one H200.", "r²SCAN force constants by finite differences, in our DFT code (150 atoms): 296 s on 8 vCPUs (Intel Xeon).", "single points in r²SCAN, HSE06, DD-PBE0, HISS, with the search for lower states, in our DFT code (150 atoms): 1,743 s on 32 vCPUs (AMD EPYC).", "single points in HSE06, with the search for lower states, in our DFT code (150 atoms): 34 s on one H100."]}